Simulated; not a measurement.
{"formula": "La3RuSi3", "space_group": "C2/m", "property": "magnetic ground state among collinear orders", "method": {"name": "r²SCAN", "program": "dft", "known_error": "On metals with no moment on V to Ni or in an f shell in our tests, it told rightly whether a magnet has a net moment or is an antiferromagnet in 4 of 7, gave moments to 7 of 18 that have no magnetic order, and made weak magnets' moments several times too large. Its competing phases and elements may have used any of our builds. Put on one zero, their energies agreed within 0.13 meV per atom in nine of ten, but about one magnetic run in fifty ended in another state."}, "notes": ["The moments are spins alone, and a site's is that within a sphere whose radius is about 0.4 of its atom's shortest bond.", "A label such as La2 counts that element's sites, in the structure's order.", "r²SCAN can give a metal moments that are too large, or that the real one lacks, and can choose the wrong order."], "caution": "Some of these results are doubtful; see the notes after them.", "values": {"magnetic_order": "antiferromagnetic", "kind_of_order_is_decided_in_this_method": false, "net_moment_μB_per_formula_unit": 0.0, "site_moments_μB": {"La2": [0.18, -0.18], "La3": [0.1, -0.1]}, "list_of_orders": [{"order": "parallel spins", "energy_meV_per_magnetic_atom": 0}, {"order": "the ground state's order (spins opposed in all of the La2–La2 pairs at 3.90 Å and none at 11.26 Å)", "energy_meV_per_magnetic_atom": 1.1}, {"order": "spins opposed in all of the La2–La2 pairs at 3.90 Å and all at 11.26 Å", "energy_meV_per_magnetic_atom": 3.4}, {"order": "spins opposed in none of the La2–La2 pairs at 3.90 Å and all at 11.26 Å", "energy_meV_per_magnetic_atom": 3.5}]}, "structure": {"cell": {"a": 11.555, "b": 4.371, "c": 14.252, "beta": 112.45}, "sites": [["La", "4i", 0.0218, 0, 0.3789], ["La", "4i", 0.104, 0, 0.9202], ["La", "4i", 0.2494, 0, 0.2256], ["Ru", "4i", 0.2598, 0, 0.5836], ["Si", "4i", 0.3369, 0, 0.4516], ["Si", "4i", 0.4013, 0, 0.9245], ["Si", "4i", 0.434, 0, 0.7572]], "relaxed_in": "r²SCAN", "starting_structure": "a calculated one from the Alexandria database"}, "ground_state": {"method": "r²SCAN", "program": "dft", "energy_above_hull_meV_per_atom": 44}, "notes_on_the_results": {"notes": ["By their coarse meshes of k-points, the list's energies can be several meV off.", "The magnetic order is undecided, since the lowest states are too close to rank with confidence. One of them has a net moment of 1.0 μB per formula unit, and the values are for another. Spins are opposed in all of the La2–La3 pairs at 3.81 Å and in none at 3.83 Å.", "This is the lowest state found from 13 collinear starts. The list's distances and energies, per magnetic atom, are from rougher runs with fewer k-points, on the structure relaxed from parallel spins. With the two compared states relaxed and with the full k-points, this state lies 0.3 meV per magnetic atom below parallel spins. The list leaves out further states, from +12.1 up. The atoms that count as magnetic here are 2/3 of the La."]}}